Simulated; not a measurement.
{"material": "amorphous Si₅₀S₅₀", "nominal_atomic_percent": {"S": 50.0, "Si": 50.0}, "how_its_cells_were_made": "A learned potential (a NEP) cooled 6 melts of about 100 atoms (starting temperature 1200 K) at 0.7 K/ps, under 0.3 GPa, and another, PET-MAD, annealed them. VASP, in r²SCAN+rVV10 without spin, then relaxed each glass's atoms and volume at 0 K. The melts were cooled under a load, which was chosen to bring six trial glasses near their measured densities. So fast a quench leaves more disorder than a real glass has, and the composition may really crystallise or unmix.", "cell": "Number 1 of 6. One cell's values scatter about the glass's.", "atoms_in_the_cell": {"S": 50, "Si": 50}, "structure": {"method": "A learned potential's quench, last relaxed in r²SCAN+rVV10 by our DFT code.", "cubic_cell_side_angstrom": 13.988, "positions_angstrom": {"S": [[8.96, 3.44, 13.19], [1.25, 11.99, 11.19], [10.25, 12.23, 9.54], [12.84, 11.15, 13.73], [5.51, 0.06, 10.79], [4.15, 12.2, 8.26], [6.99, 4.6, 1.87], [3.44, 7.64, 7.05], [9.88, 1.44, 2.24], [12.69, 9.6, 10.58], [10.92, 6.89, 5.79], [7.61, 8.83, 4.86], [7.47, 0.29, 13.45], [8.64, 12.2, 5.42], [7.02, 6.39, 7.45], [11.56, 3.09, 10.5], [2.11, 1.49, 10.28], [7.31, 2.91, 6.26], [4.11, 1.34, 6.91], [9.8, 4.44, 7.96], [13.88, 8.18, 7.89], [5.99, 3.66, 9.71], [4.99, 12.57, 4.96], [4.39, 8.18, 13.6], [7.08, 13.62, 7.74], [7.97, 7.13, 13.63], [9.75, 7.77, 9.76], [2.76, 5.14, 10.73], [5.84, 6.06, 4.61], [1.01, 5.13, 7.7], [13.11, 0.19, 1.85], [13.02, 0.23, 9.64], [0.61, 0.9, 12.97], [1.87, 8.43, 11.65], [11.61, 13.62, 4.81], [5.82, 6.74, 10.76], [4.87, 9.57, 2.71], [1.14, 8.99, 1.11], [9.11, 11.2, 12.75], [0.83, 7.23, 4.77], [4.8, 3.86, 12.94], [4.7, 2.76, 3.85], [12.2, 3.43, 6.01], [4.18, 4.43, 7.06], [11.25, 10.43, 3.64], [7.02, 10.9, 9.94], [0.24, 3.51, 2.98], [7.09, 13.66, 2.59], [8.27, 10.22, 1.67], [8.63, 1.71, 10.28]], "Si": [[10.84, 4.86, 2.81], [9.23, 5.68, 9.74], [12.65, 1.29, 0.08], [1.95, 5.63, 0.5], [8.56, 12.07, 10.87], [1.2, 2.73, 11.82], [2.14, 5.53, 4.24], [12.47, 6.56, 2.59], [13.19, 11.36, 11.65], [0.71, 0.01, 10.89], [12.28, 3.32, 3.82], [9.99, 9.13, 2.44], [5.16, 13.49, 6.85], [10.65, 6.5, 11.31], [10.05, 2.24, 11.8], [7.56, 0.17, 11.35], [4.97, 7.69, 1.64], [6.84, 10.07, 3.31], [11.45, 7.98, 1.01], [13.3, 6.18, 8.47], [13.83, 5.03, 1.45], [8.12, 4.9, 6.37], [10.09, 6.67, 13.6], [11.73, 1.09, 3.25], [12.57, 3.68, 13.98], [8.56, 7.54, 3.42], [6.96, 5.54, 9.43], [4.85, 4.85, 11.04], [3.41, 6.02, 2.34], [13.28, 9.03, 13.99], [11.62, 5.29, 6.96], [5.96, 12.63, 9.27], [10.98, 0.32, 12.73], [9.5, 5.76, 4.57], [3.91, 6.05, 5.66], [9.16, 13.38, 2.12], [11.73, 13.03, 10.88], [6.93, 12.22, 4.14], [1.37, 7.08, 6.79], [13.11, 3.96, 11.73], [10.18, 12.26, 3.93], [9.26, 13.1, 13.77], [2.27, 7.83, 13.67], [12.93, 6.15, 10.87], [2.71, 4.27, 12.73], [10.42, 4.49, 0.45], [5.15, 2.95, 5.94], [5.2, 4.7, 3.06], [7.19, 6.76, 1.62], [13.75, 8.18, 11.81]]}}, "density": {"method": "The volume that VASP's r²SCAN+rVV10 gave after the learned potential's quench.", "known_error": "It was about 4% under the measured density in 32 chalcogenide glasses and films.", "g_per_cm3": 1.82}, "thermal_conductivity": {"method": "Calculated by the harmonic theory of Allen and Feldman, in r²SCAN+rVV10 without spin, by our plane-wave PAW DFT code. That relaxed the cell's atoms again at its volume, to 0.003 eV/Å, and found its force constants by perturbation theory, at 300 eV and Γ. They were interpolated to 4×4×4 wavevectors, with the long-ranged forces of the Born charges. A mode's diffusivity sums its couplings to the others by the heat flux, and we gave that sum's delta function a Gaussian's standard deviation of 0.88 meV, which is four spacings of the lower half of the modes. The modes have Bose–Einstein statistics, and the structure is frozen at every temperature. Anharmonicity, the long free paths of sound waves, any electrons' heat and a film's interfaces are left out.", "known_error": "It usually reads low, and it failed its check on changes. For about 35 chalcogenide glasses and films at room temperature, it gave a median of about 0.75 of the measured value, and 0.6 to 1.15 for eight in ten. Most bulk selenides read about 0.7, as did Ge₂Sb₂Te₅, the best-measured film, while one laboratory's films and two Te-rich glasses mostly read high. It followed the changes among bulk Ge–Ga–Se glasses, but among like tellurides it did worse than assuming none. Other temperatures are unchecked, and many such glasses soften or crystallise below 600 K.", "at_300_k_w_per_m_k": 0.29, "along_x_y_and_z_at_300_k_w_per_m_k": [0.292, 0.259, 0.319], "by_temperature_w_per_m_k": {"100 K": 0.195, "150 K": 0.238, "200 K": 0.264, "250 K": 0.28, "300 K": 0.29, "400 K": 0.302, "500 K": 0.308, "600 K": 0.312}}, "dielectric_response": {"method": "Perturbation theory in r²SCAN+rVV10 by our DFT code, on one shifted k-point, with the ions' part from the harmonic modes at Γ. One soft mode can dominate that part in a cell.", "known_error": "These weren't checked against measurements, and defect levels in a quenched cell's gap can inflate them. In 99 chalcogenide cells the electronic constant was a median 6% above that of a method in VASP, and the static one 9%.", "electronic_dielectric_constant": 5.13, "static_dielectric_constant": 6.92, "mean_born_charges_e": {"S": -1.38, "Si": 1.38}}, "run_times": ["r²SCAN+rVV10 relaxation, perturbation theory with a field and Allen–Feldman sums in our DFT code (100 atoms): 377 s on 16 vCPUs (AMD EPYC)."]}